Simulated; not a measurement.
{"material": "Ir(001) on RuB₂(210) (ruthenium diboride structure)", "family": "metal films on borides", "design": {"metal": "Ir(001)", "substrate": "RuB2(210)"}, "interface": "Ir(001) on RuB₂(210) (ruthenium diboride structure)", "metal_structure": "fcc", "model": "A clean film on a clean face, at 0 K. It is strained to a common cell with at least six of its atoms to a layer, and never to a smaller one or a multiple of that, even where the two lattices match, so it usually meets the face at many different sites. The work of adhesion is the work to part them, or twice the metal's surface energy if that is less. The contact angle follows from it by the Young–Dupré equation.", "method": "r²SCAN+rVV10 with PAW at 450 eV, in the DFT code. The learned potential PET-MAD searched for the face's reconstruction and the film's placing, and DFT relaxed the lowest that it found, with the ceramic's lower half held and the film's outer layers rigid. There is no dipole correction. Each material's crystal and surface energy, and an insulator's band edges, were calculated once beforehand, and aren't among this design's timed runs.", "check_against_measurements": {"summary": "The work of adhesion was compared with published wetting, mostly read at second hand (Samsonov 1973, Passerone 2006 and 2007, and others). Nearly all is of liquid drops, whose works were divided by 0.78, the median ratio of the liquids' measured tensions to the calculated surface energies. On 18 pairs, changes were 1.21 J/m² off, against 1.36 for predicting none. All 18 were calculated to wet fully, though 13 were measured at over 90°, perhaps on oxidised faces. Each value is then twice the metal's surface energy, whatever the substrate. With one disputed pair, Cu on TiB₂, the method is no better than predicting no change. The height is unchecked. Those pairs are all on TiB₂, ZrB₂ and HfB₂, so the other borides are unchecked, as are films of Sb, Bi and compounds.", "properties": {"work of adhesion": {"bar": "missed, with an error in a change of 1.21 J/m² where at most 0.45 was allowed, and 55% of signs right where 80% were needed", "least_change_taken_as_resolved": "1.3 J/m²"}}}, "work_of_adhesion_J_per_m2": 4.44, "work_to_part_J_per_m2": 4.44, "work_to_part_before_sides_relax_J_per_m2": 6.12, "work_to_part_by_PET_MAD_J_per_m2": 3.84, "given_back_as_sides_relax_J_per_m2": {"film": 0.87, "ceramic": 0.81}, "contact_angle_degrees": 76, "metal_surface_energy_J_per_m2": 3.55, "ceramic_surface_energy_mean_of_both_faces_J_per_m2": 2.87, "first_layer_above_highest_ceramic_atom_angstrom": 1.23, "first_layer_to_nearest_ceramic_atom": {"Ir–B": {"least_angstrom": 2.02, "mean_angstrom": 2.23, "film_atoms": 16, "film_atoms_near_the_least": 14, "near_means_within_angstrom": 0.35}, "Ir–Ru": {"least_angstrom": 2.39, "mean_angstrom": 2.78, "film_atoms": 16, "film_atoms_near_the_least": 7, "near_means_within_angstrom": 0.35}}, "in_the_top_angstrom_of_a_cell_of_the_bare_face": "4 B and 2 Ru", "area_angstrom2": 117.4, "film_principal_strains": [0.0416, -0.0416], "angle_as_laid_between_film_shortest_in_plane_bond_and_face_shortest_repeat_degrees": 25.7, "k_mesh": [3, 2, 1], "crystals": ["RuB₂ is indexed in Pmmn, with a = 2.862 Å, b = 4.634 Å, c = 4.035 Å, as DFT relaxed it. It started from the Crystallography Open Database's entry 1510818, which PET-MAD relaxed first."], "structure_relaxed_by_PET_MAD": {"cell_angstrom": [[-9.7, 4.035, 0.0], [0.0, -12.104, 0.0], [0.0, 0.0, 26.133]], "elements": ["B", "B", "B", "Ru", "Ru", "Ru", "B", "B", "B", "B", "B", "B", "Ru", "Ru", "Ru", "B", "B", "B", "B", "B", "B", "Ru", "Ru", "Ru", "B", "B", "B", "B", "B", "B", "Ru", "Ru", "Ru", "B", "B", "B", "B", "B", "B", "Ru", "Ru", "Ru", "B", "B", "B", "B", "B", "B", "Ru", "Ru", "Ru", "B", "B", "B", "B", "B", "B", "Ru", "Ru", "Ru", "B", "B", "B", "B", "B", "B", "Ru", "Ru", "Ru", "B", "B", "B", "B", "B", "B", "Ru", "Ru", "Ru", "B", "B", "B", "B", "B", "B", "Ru", "Ru", "Ru", "B", "B", "B", "B", "B", "B", "Ru", "Ru", "Ru", "B", "B", "B", "B", "B", "B", "Ru", "Ru", "Ru", "B", "B", "B", "Ir", "Ir", "Ir", "Ir", "Ir", "Ir", "Ir", "Ir", "Ir", "Ir", "Ir", "Ir", "Ir", "Ir", "Ir", "Ir", "Ir", "Ir", "Ir", "Ir", "Ir", "Ir", "Ir", "Ir", "Ir", "Ir", "Ir", "Ir", "Ir", "Ir", "Ir", "Ir", "Ir", "Ir", "Ir", "Ir", "Ir", "Ir", "Ir", "Ir", "Ir", "Ir", "Ir", "Ir", "Ir", "Ir", "Ir", "Ir", "Ir", "Ir", "Ir", "Ir", "Ir", "Ir", "Ir", "Ir", "Ir", "Ir", "Ir", "Ir", "Ir", "Ir", "Ir", "Ir"], "positions_angstrom": [[-7.988, -6.57, 5.5], [-7.988, -2.535, 5.5], [-7.988, 1.5, 5.5], [-8.776, -4.585, 5.869], [-8.776, -0.55, 5.869], [-8.776, 3.485, 5.869], [-9.63, -2.523, 5.984], [-9.63, 1.512, 5.984], [-9.63, -6.558, 5.984], [-5.334, -5.461, 6.213], [-5.334, -1.426, 6.213], [-5.334, -9.496, 6.213], [-6.236, -7.429, 6.396], [-6.236, -3.394, 6.396], [-6.236, 0.641, 6.396], [-7.038, -5.455, 6.495], [-7.038, -1.42, 6.495], [-7.038, 2.615, 6.495], [-2.745, -6.593, 6.889], [-2.745, -2.558, 6.889], [-2.745, -10.628, 6.889], [-3.625, -4.629, 7.104], [-3.625, -0.594, 7.104], [-3.625, -8.664, 7.104], [-4.446, -6.606, 7.191], [-4.446, -2.571, 7.191], [-4.446, 1.464, 7.191], [-0.1, -5.469, 7.428], [-0.1, -1.434, 7.428], [-0.1, -9.504, 7.428], [-1.004, -7.451, 7.597], [-1.004, -3.416, 7.597], [-1.004, -11.486, 7.597], [-1.827, -5.467, 7.948], [-1.827, -1.432, 7.948], [-1.827, -9.502, 7.948], [-7.137, -6.598, 8.132], [-7.137, -2.563, 8.132], [-7.137, 1.472, 8.132], [-7.993, -4.637, 8.489], [-7.993, -0.603, 8.489], [-7.993, -8.672, 8.489], [-8.879, -6.591, 8.654], [-8.879, -2.556, 8.654], [-8.879, 1.478, 8.654], [-4.507, -5.498, 8.816], [-4.507, -1.463, 8.816], [-4.507, -9.532, 8.816], [-5.375, -7.454, 9.084], [-5.375, -3.419, 9.084], [-5.375, 0.616, 9.084], [-6.242, -5.498, 9.351], [-6.242, -1.463, 9.351], [-6.242, 2.572, 9.351], [-1.871, -6.607, 9.499], [-1.871, -2.572, 9.499], [-1.871, -10.642, 9.499], [-2.756, -4.652, 9.802], [-2.755, -0.626, 9.824], [-2.73, -8.685, 9.872], [-3.618, -6.605, 10.079], [-3.633, -2.575, 10.118], [-3.615, 1.455, 10.103], [-8.929, -5.511, 10.181], [-8.906, -1.465, 10.2], [-8.9, 2.552, 10.198], [-0.11, -7.469, 10.367], [-0.127, -3.44, 10.355], [-0.144, -11.505, 10.331], [-0.971, -5.519, 10.693], [-0.967, -1.481, 10.688], [-0.974, -9.541, 10.758], [-6.22, -6.607, 10.905], [-6.202, -2.586, 10.878], [-6.218, 1.448, 10.942], [-7.078, -4.641, 11.133], [-7.062, -0.606, 11.148], [-7.089, -8.706, 11.167], [-7.968, -6.621, 11.341], [-7.961, -2.549, 11.34], [-7.992, 1.425, 11.403], [-3.656, -5.542, 11.642], [-3.673, -1.505, 11.702], [-3.632, -9.573, 11.672], [-4.492, -7.523, 11.824], [-4.525, -3.48, 11.894], [-4.484, 0.531, 11.874], [-5.411, -5.559, 12.289], [-5.478, -1.508, 12.418], [-5.385, -9.582, 12.233], [-1.014, -6.656, 12.205], [-1.079, -2.613, 12.203], [-1.027, -10.645, 12.26], [-1.887, -4.64, 12.406], [-1.832, -0.59, 12.41], [-1.87, -8.693, 12.591], [-2.8, -6.625, 12.898], [-2.798, -2.558, 13.009], [-2.911, -10.642, 13.029], [-7.971, -5.557, 12.847], [-7.431, -1.719, 12.963], [-7.891, 2.419, 13.082], [-8.949, -7.607, 12.845], [-8.837, -3.501, 12.915], [-9.017, 0.468, 12.949], [-0.247, -5.606, 13.389], [-0.032, -1.55, 13.191], [0.063, -9.609, 13.462], [-2.665, -7.12, 14.925], [-3.841, -9.709, 14.836], [-2.562, -1.231, 14.875], [-3.685, -3.726, 14.674], [-5.139, -6.123, 14.256], [-6.165, -8.681, 13.9], [-4.963, -0.078, 14.837], [-5.955, -2.42, 14.288], [-7.519, -5.239, 14.86], [-8.57, -7.726, 15.215], [-7.309, 1.079, 14.833], [-8.427, -1.559, 14.788], [-9.98, -4.241, 15.069], [-1.416, -10.817, 14.543], [-9.799, 1.907, 15.126], [-1.275, -4.714, 14.997], [-0.773, -6.45, 16.874], [-2.032, -9.05, 16.79], [-0.775, -0.35, 16.846], [-1.953, -2.893, 16.84], [-3.156, -5.369, 16.794], [-4.391, -7.912, 16.788], [-3.192, 0.614, 16.759], [-4.385, -1.95, 16.715], [-5.593, -4.447, 16.537], [-6.74, -6.914, 16.79], [-5.579, 1.683, 16.744], [-6.758, -0.896, 16.754], [-8.023, -3.404, 16.782], [-9.228, -5.914, 16.887], [-7.995, 2.591, 16.887], [-9.214, 0.037, 16.844], [-2.558, -7.195, 18.715], [-3.771, -9.717, 18.715], [-2.558, -1.143, 18.715], [-3.771, -3.664, 18.715], [-4.984, -6.186, 18.715], [-6.196, -8.708, 18.715], [-4.984, -0.134, 18.715], [-6.196, -2.656, 18.715], [-7.408, -5.177, 18.715], [-8.621, -7.699, 18.715], [-7.408, 0.875, 18.715], [-8.621, -1.647, 18.715], [-9.834, -4.169, 18.715], [-1.346, -10.725, 18.715], [-9.834, 1.884, 18.715], [-1.346, -4.673, 18.715], [-0.74, -6.438, 20.632], [-1.952, -8.96, 20.632], [-0.74, -0.386, 20.632], [-1.952, -2.908, 20.632], [-3.165, -5.43, 20.632], [-4.377, -7.951, 20.632], [-3.165, 0.623, 20.632], [-4.377, -1.899, 20.632], [-5.59, -4.421, 20.632], [-6.802, -6.943, 20.632], [-5.59, 1.631, 20.632], [-6.802, -0.89, 20.632], [-8.015, -3.412, 20.632], [-9.227, -5.934, 20.632], [-8.015, 2.64, 20.632], [-9.227, 0.118, 20.632]]}, "structure_relaxed_by_DFT": {"cell_angstrom": [[-9.7, 4.035, 0.0], [0.0, -12.104, 0.0], [0.0, 0.0, 26.133]], "elements": ["B", "B", "B", "Ru", "Ru", "Ru", "B", "B", "B", "B", "B", "B", "Ru", "Ru", "Ru", "B", "B", "B", "B", "B", "B", "Ru", "Ru", "Ru", "B", "B", "B", "B", "B", "B", "Ru", "Ru", "Ru", "B", "B", "B", "B", "B", "B", "Ru", "Ru", "Ru", "B", "B", "B", "B", "B", "B", "Ru", "Ru", "Ru", "B", "B", "B", "B", "B", "B", "Ru", "Ru", "Ru", "B", "B", "B", "B", "B", "B", "Ru", "Ru", "Ru", "B", "B", "B", "B", "B", "B", "Ru", "Ru", "Ru", "B", "B", "B", "B", "B", "B", "Ru", "Ru", "Ru", "B", "B", "B", "B", "B", "B", "Ru", "Ru", "Ru", "B", "B", "B", "B", "B", "B", "Ru", "Ru", "Ru", "B", "B", "B", "Ir", "Ir", "Ir", "Ir", "Ir", "Ir", "Ir", "Ir", "Ir", "Ir", "Ir", "Ir", "Ir", "Ir", "Ir", "Ir", "Ir", "Ir", "Ir", "Ir", "Ir", "Ir", "Ir", "Ir", "Ir", "Ir", "Ir", "Ir", "Ir", "Ir", "Ir", "Ir", "Ir", "Ir", "Ir", "Ir", "Ir", "Ir", "Ir", "Ir", "Ir", "Ir", "Ir", "Ir", "Ir", "Ir", "Ir", "Ir", "Ir", "Ir", "Ir", "Ir", "Ir", "Ir", "Ir", "Ir", "Ir", "Ir", "Ir", "Ir", "Ir", "Ir", "Ir", "Ir"], "positions_angstrom": [[-7.988, -6.57, 5.5], [-7.988, -2.535, 5.5], [-7.988, 1.5, 5.5], [-8.776, -4.585, 5.869], [-8.776, -0.55, 5.869], [-8.776, 3.485, 5.869], [-9.63, -2.523, 5.984], [-9.63, 1.512, 5.984], [-9.63, -6.558, 5.984], [-5.334, -5.461, 6.213], [-5.334, -1.426, 6.213], [-5.334, -9.496, 6.213], [-6.236, -7.429, 6.396], [-6.236, -3.394, 6.396], [-6.236, 0.641, 6.396], [-7.038, -5.455, 6.495], [-7.038, -1.42, 6.495], [-7.038, 2.615, 6.495], [-2.745, -6.593, 6.889], [-2.745, -2.558, 6.889], [-2.745, -10.628, 6.889], [-3.625, -4.629, 7.104], [-3.625, -0.594, 7.104], [-3.625, -8.664, 7.104], [-4.446, -6.606, 7.191], [-4.446, -2.571, 7.191], [-4.446, 1.464, 7.191], [-0.1, -5.469, 7.428], [-0.1, -1.434, 7.428], [-0.1, -9.504, 7.428], [-1.004, -7.451, 7.597], [-1.004, -3.416, 7.597], [-1.004, -11.486, 7.597], [-1.827, -5.467, 7.948], [-1.827, -1.432, 7.948], [-1.827, -9.502, 7.948], [-7.137, -6.598, 8.132], [-7.137, -2.563, 8.132], [-7.137, 1.472, 8.132], [-7.993, -4.637, 8.489], [-7.993, -0.603, 8.489], [-7.993, -8.672, 8.489], [-8.879, -6.591, 8.654], [-8.879, -2.556, 8.654], [-8.879, 1.478, 8.654], [-4.507, -5.498, 8.816], [-4.507, -1.463, 8.816], [-4.507, -9.532, 8.816], [-5.375, -7.454, 9.084], [-5.375, -3.419, 9.084], [-5.375, 0.616, 9.084], [-6.242, -5.498, 9.351], [-6.242, -1.463, 9.351], [-6.242, 2.572, 9.351], [-1.871, -6.607, 9.499], [-1.871, -2.572, 9.499], [-1.871, -10.642, 9.499], [-2.754, -4.648, 9.777], [-2.756, -0.618, 9.798], [-2.723, -8.68, 9.871], [-3.621, -6.604, 10.079], [-3.625, -2.569, 10.107], [-3.613, 1.464, 10.1], [-8.93, -5.499, 10.189], [-8.914, -1.458, 10.2], [-8.901, 2.556, 10.197], [-0.114, -7.464, 10.359], [-0.127, -3.431, 10.352], [-0.136, -11.494, 10.324], [-0.97, -5.511, 10.685], [-0.958, -1.466, 10.666], [-0.977, -9.543, 10.771], [-6.196, -6.598, 10.913], [-6.195, -2.571, 10.881], [-6.229, 1.461, 10.934], [-7.054, -4.621, 11.133], [-7.057, -0.588, 11.14], [-7.09, -8.678, 11.177], [-7.958, -6.602, 11.322], [-7.966, -2.529, 11.329], [-7.986, 1.435, 11.41], [-3.665, -5.521, 11.618], [-3.683, -1.484, 11.704], [-3.636, -9.576, 11.686], [-4.479, -7.505, 11.85], [-4.513, -3.474, 11.892], [-4.497, 0.533, 11.858], [-5.411, -5.533, 12.338], [-5.485, -1.491, 12.41], [-5.397, -9.576, 12.231], [-1.022, -6.664, 12.183], [-1.083, -2.604, 12.176], [-1.018, -10.64, 12.26], [-1.899, -4.618, 12.388], [-1.826, -0.582, 12.399], [-1.893, -8.68, 12.658], [-2.814, -6.59, 12.893], [-2.801, -2.537, 12.967], [-2.98, -10.676, 13.091], [-7.955, -5.538, 12.822], [-7.436, -1.724, 12.935], [-7.902, 2.418, 13.073], [-8.942, -7.624, 12.813], [-8.837, -3.498, 12.898], [-9.021, 0.486, 12.949], [-0.274, -5.63, 13.373], [-0.044, -1.539, 13.142], [0.124, -9.635, 13.501], [-2.618, -7.081, 14.905], [-3.807, -9.646, 14.813], [-2.544, -1.164, 14.877], [-3.67, -3.643, 14.631], [-5.121, -6.125, 14.313], [-6.182, -8.703, 13.925], [-4.932, -0.01, 14.787], [-5.927, -2.357, 14.288], [-7.499, -5.195, 14.833], [-8.524, -7.681, 15.165], [-7.318, 1.046, 14.844], [-8.428, -1.537, 14.745], [-9.96, -4.18, 15.037], [-1.4, -10.747, 14.556], [-9.796, 1.954, 15.092], [-1.274, -4.67, 14.957], [-0.761, -6.401, 16.822], [-2.017, -8.993, 16.749], [-0.761, -0.278, 16.77], [-1.956, -2.852, 16.796], [-3.15, -5.315, 16.731], [-4.377, -7.867, 16.747], [-3.19, 0.666, 16.727], [-4.378, -1.904, 16.638], [-5.568, -4.387, 16.552], [-6.698, -6.841, 16.73], [-5.558, 1.758, 16.679], [-6.728, -0.836, 16.701], [-8.007, -3.355, 16.732], [-9.186, -5.855, 16.828], [-7.997, 2.631, 16.831], [-9.185, 0.097, 16.778], [-2.545, -7.145, 18.666], [-3.758, -9.667, 18.666], [-2.545, -1.093, 18.666], [-3.758, -3.615, 18.666], [-4.97, -6.136, 18.666], [-6.183, -8.658, 18.666], [-4.97, -0.084, 18.666], [-6.183, -2.606, 18.666], [-7.395, -5.128, 18.666], [-8.608, -7.65, 18.666], [-7.395, 0.924, 18.666], [-8.608, -1.597, 18.666], [-9.82, -4.119, 18.666], [-1.333, -10.676, 18.666], [-9.82, 1.933, 18.666], [-1.333, -4.624, 18.666], [-0.726, -6.389, 20.584], [-1.939, -8.91, 20.584], [-0.726, -0.336, 20.584], [-1.939, -2.858, 20.584], [-3.152, -5.38, 20.584], [-4.364, -7.902, 20.584], [-3.152, 0.672, 20.584], [-4.364, -1.85, 20.584], [-5.577, -4.371, 20.584], [-6.789, -6.893, 20.584], [-5.577, 1.681, 20.584], [-6.789, -0.841, 20.584], [-8.002, -3.363, 20.584], [-9.214, -5.884, 20.584], [-8.002, 2.69, 20.584], [-9.214, 0.168, 20.584]]}, "run_times": ["search of a film's placings with PET-MAD (172 atoms): 332 s on 16 vCPUs (AMD EPYC).", "r²SCAN+rVV10 relaxation of a slab, 6 runs (64 to 172 atoms): 38 to 1,230 s each on 16 vCPUs (AMD EPYC, Intel Xeon)."]}